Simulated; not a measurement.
{"material": "amorphous Si₉₀B₁₀ oxynitride with 68% N", "nominal_atomic_percent": {"B": 4.07, "N": 40.3, "O": 18.97, "Si": 36.66}, "how_its_cells_were_made": "The learned potential PET-MAD-S 1.6 cooled 6 melts of about 99 atoms (starting temperature 3700 to 4100 K) at 100 to 110 K/ps, with its pressure corrected to DFT's, to 45% of their starting temperature, and then to 300 K in a few ps. VASP, in r²SCAN+rVV10 without spin, then relaxed each glass's atoms and volume at 0 K. Springs kept the hot anions from pairing. So fast a quench leaves more disorder than a real glass has, and the composition may really crystallise or unmix.", "cell": "Number 3 of 6. One cell's values scatter about the glass's.", "atoms_in_the_cell": {"B": 4, "N": 40, "O": 18, "Si": 36}, "structure": {"method": "A learned potential's quench, last relaxed in r²SCAN+rVV10 by our DFT code.", "cubic_cell_side_angstrom": 10.382, "positions_angstrom": {"B": [[8.06, 3.73, 5.17], [5.06, 2.33, 8.44], [2.49, 10.01, 1.62], [3.93, 3.64, 0.58]], "N": [[4.29, 3.26, 4.77], [5.01, 7.43, 1.98], [3.44, 5.84, 8.69], [6.93, 3.28, 5.88], [0.21, 7.67, 2.3], [7.86, 4.11, 3.79], [9.19, 9.08, 4.24], [5.54, 1.78, 7.22], [5.86, 6.41, 7.22], [2.46, 7.67, 7.31], [0.95, 4.78, 10.38], [2.93, 5.73, 3.46], [2.0, 0.56, 8.99], [6.09, 6.21, 9.99], [0.34, 1.93, 0.28], [3.81, 5.06, 0.76], [6.57, 9.24, 3.25], [1.41, 8.21, 4.9], [4.43, 8.81, 8.97], [10.26, 5.09, 2.88], [5.61, 5.86, 4.48], [9.55, 10.3, 9.18], [8.82, 3.72, 0.89], [4.66, 1.31, 9.39], [3.22, 0.81, 1.3], [1.46, 3.48, 4.84], [7.01, 7.96, 5.66], [8.0, 6.8, 3.18], [4.07, 7.98, 4.98], [3.31, 5.06, 6.1], [5.54, 10.16, 0.82], [1.2, 9.79, 0.89], [2.71, 8.72, 2.36], [5.67, 3.75, 8.56], [8.96, 6.3, 0.48], [0.38, 1.7, 7.17], [2.12, 7.32, 10.27], [2.85, 3.02, 10.18], [7.51, 8.54, 0.58], [9.37, 3.74, 5.9]], "O": [[8.01, 7.5, 8.54], [6.21, 5.03, 2.02], [2.53, 10.21, 6.37], [8.75, 6.16, 6.52], [10.34, 1.19, 4.74], [4.92, 2.89, 1.09], [9.48, 2.25, 2.69], [8.2, 2.17, 8.17], [1.78, 3.44, 2.21], [5.36, 0.78, 4.97], [6.9, 10.2, 8.95], [0.9, 5.34, 7.25], [8.74, 0.06, 6.57], [5.9, 1.48, 2.68], [8.21, 0.82, 0.83], [9.18, 4.69, 8.62], [7.82, 0.97, 4.33], [2.84, 2.34, 6.98]], "Si": [[2.42, 5.97, 7.19], [9.7, 4.97, 7.08], [6.87, 2.87, 7.53], [1.94, 1.0, 7.35], [9.4, 6.49, 2.17], [0.28, 8.39, 3.84], [1.5, 4.57, 3.36], [5.24, 5.96, 1.1], [9.22, 2.06, 1.08], [3.19, 7.79, 8.88], [6.4, 0.45, 3.79], [9.59, 4.85, 10.2], [7.61, 7.08, 10.07], [8.04, 10.0, 10.1], [5.34, 10.07, 9.47], [4.13, 5.01, 4.56], [9.29, 0.98, 7.8], [7.49, 7.06, 7.06], [2.64, 8.63, 5.89], [5.47, 2.29, 5.59], [3.66, 7.53, 3.23], [6.88, 5.45, 3.42], [9.09, 3.83, 2.64], [4.93, 1.26, 1.42], [5.47, 7.16, 5.64], [9.07, 0.22, 5.0], [0.2, 2.56, 5.61], [2.89, 3.41, 5.77], [1.4, 3.24, 0.63], [7.69, 8.23, 4.09], [1.48, 8.16, 1.24], [0.62, 0.36, 10.0], [6.11, 8.8, 1.65], [5.29, 5.47, 8.58], [2.47, 5.63, 10.18], [3.11, 1.36, 10.01]]}}, "density": {"method": "The volume that VASP's r²SCAN+rVV10 gave after the learned potential's quench.", "known_error": "It was 4% from the measured density (root mean square) in 45 oxide glasses and dense films.", "g_per_cm3": 2.82}, "thermal_conductivity": {"method": "Calculated by the harmonic theory of Allen and Feldman, in r²SCAN+rVV10 without spin, by our plane-wave PAW DFT code. That relaxed the cell's atoms again at its volume, to 0.003 eV/Å, and found its force constants by perturbation theory, at 500 eV and Γ. They were interpolated to 4×4×4 wavevectors, with the long-ranged forces of the Born charges. A mode's diffusivity sums its couplings to the others by the heat flux, and we gave that sum's delta function a Gaussian's standard deviation of 1.9 meV, which is four spacings of the lower half of the modes. The modes have Bose–Einstein statistics, and the structure is frozen at every temperature. Anharmonicity, the long free paths of sound waves, any electrons' heat and a film's interfaces are left out.", "known_error": "It usually reads low, and it failed its check on films. For about 55 bulk oxide glasses at room temperature, it gave a median 0.8 of the measured value, and 0.65 to 1.1 for eight in ten. About a quarter of those were measured as diffusivities, which we multiplied by our own heat capacities. For 19 oxide and nitride films the median was 0.8 too, but that range was 0.5 to 1.6, and it predicted the changes between one laboratory's films no better than assuming none. In–Zn and In–Ga–Zn oxides read 0.45 to 0.75, and no oxide of Hf or Zr could be checked. Other temperatures are nearly unchecked, and the cold values can be much lower still, as Si₃N₄'s was at 100 K.", "cautions": ["Some of these results are doubtful; see the notes after them."], "at_300_k_w_per_m_k": 1.25, "along_x_y_and_z_at_300_k_w_per_m_k": [1.29, 1.21, 1.24], "by_temperature_w_per_m_k": {"100 K": 0.468, "150 K": 0.748, "200 K": 0.962, "250 K": 1.12, "300 K": 1.25, "400 K": 1.41, "500 K": 1.52, "600 K": 1.58}, "notes_on_the_results": {"cautions": ["In this cell, halving or doubling the Gaussian changes the value at 100 K by 11%."]}}, "dielectric_response": {"method": "Perturbation theory in r²SCAN+rVV10 by our DFT code, on a shifted 2×2×2 mesh, with the ions' part from the harmonic modes at Γ. One soft mode can dominate that part in a cell.", "known_error": "These weren't themselves checked against measurements. In 356 oxide cells both constants were a median 2% above those of a method in VASP, whose static constant erred by about 25% against measured oxides. That one was 1.6 to 1.8 times too high for five of nine films with much La or Zr, and only 0.4 to 0.6 of the four highest measured constants, those of Nb₂O₅, SrTa₂O₆, LaLuO₃ and a bismuth borate.", "electronic_dielectric_constant": 3.48, "static_dielectric_constant": 6.9, "mean_born_charges_e": {"B": 2.11, "N": -2.3, "O": -1.89, "Si": 3.26}}, "run_times": ["r²SCAN+rVV10 relaxation, perturbation theory with a field and Allen–Feldman sums in our DFT code (98 atoms): 327 s on 16 vCPUs (AMD EPYC)."]}